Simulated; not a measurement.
{"formula": "Cu7Ag", "space_group": "Pmmm", "property": "surface energy and work function", "of": {"face": "(0 1 0)", "terminations": ["Cu3Ag, with 4 Cu at 1.74 Å beneath it as cut", "4 Cu, with Cu3Ag at 1.74 Å beneath it as cut"]}, "method": {"name": "r²SCAN on a slab", "program": "dft", "known_error": "In our r²SCAN tests, work functions were 0.2 eV too low on average and up to 0.7 (37 faces of 16 crystals), and five elements' mean surface energies within 21% of measurement; compounds' are untested."}, "notes": ["The surface stress is rough: in our test on one face of a metal, it went from 0.8 to 1.9 N/m with the mesh and the thickness.", "The cut breaks 42.7 Cu–Cu (2.51 to 2.53 Å) and 14.2 Cu–Ag (2.68 Å) bonds per nm², for the two new faces together.", "The slab's two sides differ, so its energy and stress are their means, and any pair of numbers is in the order of the terminations.", "The slab is bare and stoichiometric. A learned potential (PET-OMat) chose its cut and starting positions, from which r²SCAN relaxed it, with its middle held. A reconstruction may have been missed, and no other thickness was tried."], "values": {"mean_surface_energy_J_per_m2": 1.62, "work_function_eV": [4.45, 4.47], "mean_tensile_surface_stress_averaged_over_directions_N_per_m": 1.9, "outer_atoms_move_out_from_slab_middle_A": [{"Cu": -0.06, "Ag": 0.06}, {"Cu": -0.04}]}, "structure": {"cell": {"a": 2.634, "b": 3.479, "c": 10.666}, "sites": [["Cu", "1a", 0, 0, 0], ["Cu", "2q", 0, 0, 0.238], ["Cu", "2t", 0.5, 0.5, 0.1186], ["Cu", "2t", 0.5, 0.5, 0.3541], ["Ag", "1c", 0, 0, 0.5]], "relaxed_in": "r²SCAN", "starting_structure": "a calculated one from the Open Quantum Materials Database", "slab": {"atoms": 24, "thickness_A": 10.4, "surface_cell": {"a": 2.63, "b": 10.67, "gamma": 90.0}}}, "ground_state": {"method": "r²SCAN", "program": "dft", "energy_above_hull_meV_per_atom": 50, "magnetic_order": "none"}, "run_times": {"this_property": ["The learned potential PET-OMat, first guess at the structure, which DFT may not use (8 atoms): 7 s on 4 vCPUs (AMD EPYC).", "The learned potential PET-OMat, screening and relaxations of candidate slabs, 4 runs (at most 112 atoms): from 17 s (1 face) to 2.7 min (14 faces) on 16 vCPUs (AMD EPYC), summing to 4.7 min.", "r²SCAN relaxation in a fixed cell (8 atoms, 154 k-points, cell with vacuum, 4 steps): 17 s on 4 vCPUs (AMD EPYC 9R45).", "r²SCAN single point, 3 runs: from 38 s (8 atoms, 336 k-points, cell with vacuum) to 2.5 min (24 atoms, 126 k-points, cell with vacuum) on 4 vCPUs, summing to 4.2 min.", "r²SCAN single point, 6 runs: from 31 s (8 atoms, 2,100 k-points) to 2.4 min (32 atoms, 105 k-points, cell with vacuum) on 16 vCPUs, summing to 7.8 min.", "r²SCAN single point, 2 runs: 79 s (8 atoms, 2,352 k-points) and 80 s (16 atoms, 1,176 k-points) on 4 vCPUs (Intel Xeon).", "r²SCAN relaxation in a fixed cell, 5 runs (cell with vacuum, 4 steps): from 28 s (16 atoms, 84 k-points) to 1.9 min (32 atoms, 56 k-points) on 16 vCPUs, summing to 5.4 min.", "Together these used 5.3 vCPU-hours.", "These runs were for 6 cuts of its faces together."]}}